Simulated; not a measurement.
{"formula": "LiH", "space_group": "Fm-3m", "property": "sound speeds, the Debye temperature, and rough estimates of the thermal conductivity", "method": {"name": "Christoffel's equation for sound, starting from the crystal as relaxed in rev-vdW-DF2", "program": "VASP 6.6.1", "run_in": "rev-vdW-DF2", "by_quantity": ["Debye temperature, longitudinal speed of sound, transverse speed of sound: rev-vdW-DF2, from the elastic constants"], "in_general": "The elastic constants, from strained cells in the ground state's own method, give the speeds and the Debye temperature. Cahill's model gives the conductivity of a glass, and Slack's formula a rough one for the crystal, with no scattering calculated and the anharmonicity guessed from Poisson's ratio. In our test on 51 measured crystals, with r²SCAN's elastic constants, Slack's was typically off by a factor of 2.6, either way. The ground state's own program gives the stresses. Our own scripts fit the elastic constants to them, and apply the published formulas."}, "values": {"longitudinal_sound_speed_of_a_polycrystal_in_km/s": 10.63, "shear_sound_speed_of_a_polycrystal_in_km/s": 7.23, "Debye_mean_of_the_sound_speeds_in_km/s": 7.86, "highest_sound_speed_in_any_direction_in_km/s": 11.14, "lowest_sound_speed_in_any_direction_in_km/s": 6.48, "acoustic_impedance_of_a_polycrystal_in_MRayl": 8.7, "Debye_temperature_from_the_elastic_constants_in_K": 1168, "least_lattice_thermal_conductivity_at_300_K_by_Cahill's_model_in_W/(m_K)": 1.88, "lattice_thermal_conductivity_at_300_K_by_Slack's_formula_in_W/(m_K)": 113.6}, "structure": {"cell": {"a": 4.006}, "sites": [["Li", "4a", 0, 0, 0], ["H", "4b", 0.5, 0.5, 0.5]], "relaxed_in": "rev-vdW-DF2", "starting_structure": "a measured one, of the deuterated compound, from the Crystallography Open Database"}, "notes_on_the_results": {"notes": ["Sound, from the elastic constants by VASP's rev-vdW-DF2: in a polycrystal 10.63 km/s lengthwise and 7.23 in shear, from a bulk modulus of 35.5 GPa, a shear modulus of 42.9 GPa and a density of 0.82 g/cm³. Its acoustic impedance is 8.7 MRayl.", "The three waves' speeds in km/s are 9.96, 7.78 and 7.78 along a. Over all directions they range from 6.48 to 11.14.", "Debye temperature: 1168 K, from a mean speed of 7.86 km/s, which is over the single crystal's directions and weights the slowest waves most.", "Cahill's model gives 1.88 W/(m K) at 300 K for the conductivity that its lattice would have as a glass, which is roughly the least that it could have.", "Slack's formula gives 110 W/(m K) at 300 K, for 2 atoms in the primitive cell and a Grüneisen parameter of 0.89, which is only guessed from Poisson's ratio, 0.07. No scattering of phonons was calculated."]}, "run_times": {"this_calculation": ["The learned potential PET-OMat, finite-difference Hessian to precondition DFT's relaxation, 2 runs (2 atoms): 1 s each on 4 vCPUs (AMD EPYC).", "VASP, rev-vdW-DF2 relaxation in a fixed cell for the elastic constants, 2 runs (2 atoms, 10×10×10 k-mesh, 1 step): 14 to 15 s each on 16 vCPUs (AMD EPYC).", "Together these used 7.9 vCPU-minutes."]}}